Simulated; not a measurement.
{"formula": "Ca3AuO", "space_group": "Pm-3m", "property": "orbital make-up of the electronic states", "method": {"name": "r²SCAN, with Löwdin's projections of the states", "program": "our DFT code", "known_error": "In our tests on 61 crystals, our DFT code and VASP agreed within 0.05 eV on a centre and 1 point on a share nine times in ten, but another choice of orbitals often changes a share by 10 to 60% of itself, and typically moves a centre by 0.1 eV, or by 0.3 for an early metal's d and 0.7 for a metal's p."}, "notes": ["Our DFT code projects the states on free atoms' orbitals, made orthogonal by Löwdin's method, and our own script averages over energy, so counts and shares are approximate.", "A shell's centre is the mean energy of the middle 80% of its filled states, over all its element's atoms, and its marks are the means around their 10% and 90% points. Its count includes its share of the bonds, so a formally empty shell has one too.", "What a shell has below the lowest energy that is counted, as in the 2s bands of N, O and F, is left out, so its count can be short.", "Energies are from the Fermi level, and states are counted down to −12 eV. A shell may have gaps between its marks, so its centre is a mean and needn't be a level. Weight in a distant band can pull a mark far out, and the centre too.", "Densities of states are of both spins, and are converged to about 5%, except beside narrow peaks and in dips. Those at the Fermi level are averaged over about 0.1 eV, so beside a steep edge they take in its tail.", "The empty d shell of Ca is projected on for the shares, and not for the counts.", "The d shell of Ca is wide enough to take in part of the neighbours' states, so its weight at the Fermi level can be too high.", "These states are calculated without spin–orbit coupling, which would split Au 5d."], "caution": "Some of these results are doubtful; see the notes after them.", "values": {"filled_shells": {"Au 5d": {"electrons_per_atom": 9.8, "centre_eV": -4.44, "lower_mark_eV": -4.7, "upper_mark_eV": -4.2}, "O 2p": {"electrons_per_atom": 5.5, "centre_eV": -5.05, "lower_mark_eV": -5.7, "upper_mark_eV": -4.3}}, "states_at_the_fermi_level_per_eV_per_atom": 0.36, "mean_states_per_eV_per_atom_in_ranges_from_the_fermi_level": {"−1.5 to 0 eV": 0.37, "−0.3 to 0 eV": 0.46, "0 to 0.3 eV": 0.42, "0 to 1.5 eV": 0.4}, "shares_at_the_fermi_level_percent": {"Ca 3d": 52, "Au 5d": 2, "O 2p": 1, "the rest": 44}, "states_at_the_fermi_level_per_eV_per_atom_of_its_element": {"Ca 3d": 0.32, "Au 5d": 0.04, "O 2p": 0.026}}, "structure": {"cell": {"a": 4.742}, "sites": [["Ca", "3c", 0, 0.5, 0.5], ["Au", "1a", 0, 0, 0], ["O", "1b", 0.5, 0.5, 0.5]], "relaxed_in": "r²SCAN", "starting_structure": "a calculated one from the Alexandria database"}, "ground_state": {"method": "r²SCAN", "program": "our DFT code", "energy_above_hull_meV_per_atom": 79, "magnetic_order": "none"}, "notes_on_the_results": {"notes": ["Within 1.5 eV of the Fermi level the density of states, per eV and atom and averaged over about 0.1 eV, is highest (1.03) at +0.65 eV. It stays above half of that from +0.33 to +0.83 eV. Within 1.5 eV of the Fermi level it is lowest (0.033) at +1.40 eV.", "The rest of the states lies in shells that aren't named, such as most elements' outer s, or in no orbital, as between the atoms. At the Fermi level it is so large that the named shells are a poor description. Most metals' empty p shells aren't projected on, so their neighbours' counts and shares take in part of that weight."]}, "run_times": {"this_property": ["Our DFT code, r²SCAN single point with density of states, 2 runs (5 atoms, 8×8×8 k-mesh, 14×14×14 k-mesh for the density of states): 9 to 14 s each on 4 vCPUs.", "Of these, the runs added for the analysis of the shells (methods run: r²SCAN) used 36 vCPU-seconds.", "Of these, the runs added for the analysis of the Fermi level (methods run: r²SCAN) used 56 vCPU-seconds.", "A calculation may also rest on runs that weren't added for it."]}}